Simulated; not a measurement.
{"formula": "FrWCl6", "space_group": "C2/c", "property": "Bader charges", "method": {"name": "r²SCAN+U+rVV10 (U = 3 eV on W), with Bader's analysis of the density", "program": "our DFT code", "known_error": "In our tests on over 100 crystals, our DFT code's and VASP's mean charges of an element differed by 0.01 e in the median, and by about 0.3 e at most, in perchlorates, where our DFT code's match a calculation with all the electrons."}, "notes": ["A Bader charge is not an oxidation state: in a salt it's usually smaller, and in an alloy it also counts how the atoms share the space.", "Our own script averages the atoms' charges, and gives any maximum of the density on a bond between two like atoms of a non-metal or metalloid to those atoms.", "The values leave out spin–orbit coupling.", "The remaining notes are on the crystal's structure and ground state.", "Nearly all the compounds of Fr from which the hull is built are copies of like elements' compounds, so a missing competing phase is likelier than usual.", "The magnetic orders were compared without spin–orbit coupling, which is strong on W, and can change which is lowest.", "r²SCAN+U+rVV10 can choose the wrong magnetic order, or give one to a crystal that really has none.", "A U can give moments to a compound with one d electron that really has none, as it does the metal SrVO₃, and VO₂, whose ions really pair."], "caution": "The crystal's structure or ground state is in some doubt; see the notes after the results.", "structure": {"cell": {"a": 12.092, "b": 6.276, "c": 12.36, "beta": 101.82}, "sites": [["Fr", "4e", 0, 0.1101, 0.25], ["W", "4c", 0.25, 0.25, 0], ["Cl", "8f", 0.081, 0.3905, 0.8997], ["Cl", "8f", 0.1553, 0.0558, 0.5399], ["Cl", "8f", 0.2147, 0.4156, 0.1605]], "relaxed_in": "r²SCAN+U+rVV10 (U = 3 eV on W)", "starting_structure": "a guess, made by putting other elements into another crystal's structure, with its cell estimated from like compounds, by learned potentials and a fit to DFT's volumes"}, "values": {"mean_charges_e": {"Fr": 0.9, "W": 2.39, "Cl": -0.55}, "mean_basin_volumes_Å3": {"Fr": 39.5, "W": 11.6, "Cl": 29.7}}, "ground_state": {"method": "r²SCAN+U+rVV10", "program": "our DFT code", "energy_above_hull_meV_per_atom": 0, "magnetic_order": "antiferromagnetic"}, "notes_on_the_results": {"notes": ["The remaining notes are on the crystal's structure and ground state.", "The gap in r²SCAN+U+rVV10 may be too narrow, but a U on Mo or W can also open a gap in a crystal that is really a metal."]}, "run_times": {"this_property": ["Our DFT code, r²SCAN+U+rVV10 single point with Bader charges (16 atoms, 100 k-points, spin-polarised): 2.3 min on 16 vCPUs (Intel Xeon)."]}}